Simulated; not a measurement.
{"formula": "Zr4MnCu3", "space_group": "P4/mmm", "property": "Bader charges", "method": {"name": "r²SCAN, with Bader's analysis of the density", "program": "our DFT code", "known_error": "In our tests on over 100 crystals, our DFT code's and VASP's mean charges of an element differed by 0.01 e in the median, and by about 0.3 e at most, in perchlorates, where our DFT code's match a calculation with all the electrons."}, "notes": ["Sites are numbered by element in the order of the structure's list, and are given only where an element's atoms differ by 0.05 e or more.", "A Bader charge is not an oxidation state: in a salt it's usually smaller, and in an alloy it also counts how the atoms share the space.", "Our own script averages the atoms' charges, and gives any maximum of the density on a bond between two like atoms of a non-metal or metalloid to those atoms.", "Electrons between the atoms, as in an electride, count as an atom's unless the density has a maximum there.", "The remaining notes are on the crystal's structure and ground state.", "r²SCAN can give a metal moments that are too large, or that the real one lacks, and can choose the wrong order."], "values": {"mean_charges_e": {"Zr": 1.18, "Mn": -0.91, "Cu": -1.27}, "charges_of_unlike_sites_e": {"Zr1": 1.09, "Zr2": 1.26}, "mean_basin_volumes_Å3": {"Zr": 16.2, "Mn": 20.0, "Cu": 19.0}}, "structure": {"cell": {"a": 3.249, "c": 13.451}, "sites": [["Zr", "2g", 0, 0, 0.1321], ["Zr", "2g", 0, 0, 0.3777], ["Mn", "1c", 0.5, 0.5, 0], ["Cu", "1d", 0.5, 0.5, 0.5], ["Cu", "2h", 0.5, 0.5, 0.2556]], "relaxed_in": "r²SCAN", "starting_structure": "a calculated one from the Alexandria database"}, "ground_state": {"method": "r²SCAN", "program": "our DFT code", "energy_above_hull_meV_per_atom": 60, "magnetic_order": "ferrimagnetic"}, "run_times": {"this_property": ["Our DFT code, r²SCAN single point with Bader charges (8 atoms, 676 k-points, spin-polarised): 83 s on 4 vCPUs (AMD EPYC)."]}}